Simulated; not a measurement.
{"formula": "Pb2ZrTiO6", "space_group": "R3m", "property": "core-level binding energy in X-ray photoemission", "of": {"line": "Ti 2p3/2"}, "method": {"name": "HSE06 without the valence electrons' spin–orbit coupling, with a core electron taken out of one atom in a supercell of 80 atoms, and the valence electrons relaxed (ΔSCF)", "program": "dft", "known_error": "In our tests without moments, this calculation in HSE06 missed 25 measured lines of B to Ti by 0.45 eV on average, mostly on the low side."}, "notes": ["The hole leaves the supercell charged. The DFT code adds 0.33 eV for its periodic images, with the electrons' permittivity of 5.8 to 6.3 that it gives in r²SCAN.", "Counted from the valence band's top, an energy tells as much of that top as of the atom's charge, and a spectrum that is counted from the Fermi level would lie higher.", "The energies are the calculation's own, with no measured line to set their scale. In the supercell, the DFT code's search for a lower state of the electrons was off. Satellites, vibrations and surfaces are left out.", "The remaining notes are on the crystal's structure and ground state.", "In a wide-gap oxide of Ti, V, Nb, Ta, Mo or W, the gap in r²SCAN is typically 0 to 15% below the measured edge of absorption, by our tests."], "caution": "The crystal's structure or ground state is in some doubt; see the notes after the results.", "values": {"binding_energy_from_the_valence_band_top_eV": 455.78, "counted_from": "the valence band's top"}, "structure": {"cell": {"a": 5.735, "c": 14.245}, "sites": [["Pb", "3a", 0, 0, 0], ["Pb", "3a", 0, 0, 0.4975], ["Zr", "3a", 0, 0, 0.7296], ["Ti", "3a", 0, 0, 0.2297], ["O", "9b", 0.1667, 0.8333, 0.2936], ["O", "9b", 0.1768, 0.8232, 0.7987]], "relaxed_in": "r²SCAN", "starting_structure": "a calculated one from the Materials Project"}, "ground_state": {"method": "r²SCAN", "program": "dft", "energy_above_hull_meV_per_atom": 31, "magnetic_order": "none"}, "notes_on_the_results": {"notes": ["The same calculation in plain r²SCAN gives 458.33 eV. Part of that difference is the core's own, and alike in all of the element's crystals.", "The remaining notes are on the crystal's structure and ground state.", "Another structure of this formula, one from the Materials Project in space group P4mm, lies 10 meV per atom below the crystal."]}, "run_times": {"this_property": ["HSE06 single point (10 atoms, 32 k-points): 11 s on 16 vCPUs (AMD EPYC).", "r²SCAN DFPT permittivity and Born charges with their ground state (10 atoms, 4×4×4 k-mesh, further k-points of its own for the field's response): 21 s on 4 vCPUs (AMD EPYC).", "pydefect, image-charge correction: 2 s on 4 vCPUs (AMD EPYC).", "HSE06 ΔSCF core-level binding energy from a ground state and a spin-polarised core-hole run (80 atoms, 4 k-points): 20 min on 16 vCPUs (AMD EPYC).", "r²SCAN single point (10 atoms, 32 k-points): 6 s on 4 vCPUs (AMD EPYC).", "r²SCAN ΔSCF core-level binding energy from a ground state and a spin-polarised core-hole run (80 atoms, 4 k-points): 64 s on 16 vCPUs (AMD EPYC).", "Together these used 5.6 vCPU-hours."]}}